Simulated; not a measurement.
{"series": "adsorption of a growth species, as the crystal changes (reaction: GaCH₃(g) → GaCH₃*; face: (111)B-2×2; cover: none)", "what_changes": "the crystal", "about": "These values are gathered from the members' own records, and the series may have further members that aren't given here. A pair of members is compared in the methods that have both. The methods disagree on it if two put it in opposite orders, each by more than any stated margin, and it's otherwise too close to tell if one is within that margin. Signs are counted likewise. A percentage is null where the mean size is within the margin. Agreement between methods doesn't show that they're right.", "quantities": [{"quantity": "the adsorption energy, in eV", "methods_and_checks": ["Plane-wave PAW DFT on slabs in the DFT code, with no zero-point terms. A learned potential proposed the structures, r²SCAN+rVV10 converged them, and any other method is a single point on those. This sort of step hasn't been checked against measurements. Where 17 of our saddles' energies from the gas were set against experiments, mostly for small molecules on silicon and metals, r²SCAN+rVV10 was off by 0.38 eV on average (70% of their mean size), and too low in 16. On the same structures the error was 0.30 eV (55%) in rev-vdW-DF2, 0.28 eV (51%) in RPBE. RPBE has no dispersion term, so can put a state that dispersion binds, as it does a large adsorbed molecule, far too high. The methods' agreement is therefore also counted without it."], "members": [{"member": "GaAs", "note": "Its own record lists a doubt. It opens a bond of the surface's as it binds.", "r²SCAN+rVV10": -2.02, "HSE06-D3(BJ)": -2.14, "rev-vdW-DF2": -1.63, "RPBE": -1.09, "ωB97M-V": -1.77}, {"member": "InAs", "note": "Its own record lists a doubt.", "r²SCAN+rVV10": -1.98, "HSE06-D3(BJ)": -2.0, "rev-vdW-DF2": -1.53, "RPBE": -1.08, "ωB97M-V": -1.76}], "agreement": {"margin": 0.03, "all methods but RPBE": {"on_each_member's_sign": {"agree": 2, "disagree": 0}, "on_each_pair's_order": {"agree": 0, "disagree": 0, "too_close_to_tell": 1}}, "all methods": {"on_each_member's_sign": {"agree": 2, "disagree": 0}, "on_each_pair's_order": {"agree": 0, "disagree": 0, "too_close_to_tell": 1}}, "HSE06-D3(BJ) against r²SCAN+rVV10": {"on_each_member's_sign": {"agree": 2, "disagree": 0}, "on_each_pair's_order": {"agree": 1, "disagree": 0}, "mean_difference": -0.07, "mean_absolute_difference_as_percent_of_the_mean_size": 3.5, "mean_absolute_difference_in_changes_between_members_as_percent_of_their_mean_size": 250.0}, "rev-vdW-DF2 against r²SCAN+rVV10": {"on_each_member's_sign": {"agree": 2, "disagree": 0}, "on_each_pair's_order": {"agree": 1, "disagree": 0}, "mean_difference": 0.42, "mean_absolute_difference_as_percent_of_the_mean_size": 21.0, "mean_absolute_difference_in_changes_between_members_as_percent_of_their_mean_size": 150.0}, "ωB97M-V against r²SCAN+rVV10": {"on_each_member's_sign": {"agree": 2, "disagree": 0}, "on_each_pair's_order": {"agree": 0, "disagree": 0, "too_close_to_tell": 1}, "mean_difference": 0.235, "mean_absolute_difference_as_percent_of_the_mean_size": 11.8, "mean_absolute_difference_in_changes_between_members_as_percent_of_their_mean_size": 75.0}, "RPBE against r²SCAN+rVV10": {"on_each_member's_sign": {"agree": 2, "disagree": 0}, "on_each_pair's_order": {"agree": 0, "disagree": 0, "too_close_to_tell": 1}, "mean_difference": 0.915, "mean_absolute_difference_as_percent_of_the_mean_size": 45.7, "mean_absolute_difference_in_changes_between_members_as_percent_of_their_mean_size": 75.0}}}]}